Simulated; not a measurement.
{"formula": "LaCo2B2N", "space_group": "I4/mmm", "property": "plasma frequency and Fermi velocity", "method": {"name": "r²SCAN", "program": "The DFT code and BoltzTraP2 26.3.1", "known_error": "In our tests on 28 metals, its plasma frequencies missed the measured ones by 13% in the median and were mostly too high, most of all in the magnets Fe and FeSn, at 1.7 and 2.6 times the measured."}, "notes": ["BoltzTraP2 interpolated the bands from 264 irreducible k-points. The sums over the Fermi surface are at 300 K, without spin–orbit coupling. The plasma frequency is Drude's, unscreened. All electrons are taken to have one mean free path λ, which isn't calculated. Correlations that make electrons heavier are left out."], "structure": {"cell": {"a": 3.659, "c": 9.879}, "sites": [["La", "2a", 0, 0, 0], ["Co", "4d", 0, 0.5, 0.25], ["B", "4e", 0, 0, 0.3492], ["N", "2b", 0, 0, 0.5]], "relaxed_in": "r²SCAN", "starting_structure": "a calculated one, made by putting other elements into a structure from the Materials Project or the Crystallography Open Database and relaxing it with the learned potential PET-OMat"}, "values": {"plasma_frequency_eV": 2.76, "rms_fermi_velocity_1e5_m_per_s": 3.96, "resistivity_times_mean_free_path_1e-16_ohm_m2": 28.1, "lowest_plasma_frequency_eV": 2.54, "highest_plasma_frequency_eV": 3.17, "resistivity_times_mean_free_path_along_best_axis_1e-16_ohm_m2": 24.8, "resistivity_times_mean_free_path_along_worst_axis_1e-16_ohm_m2": 30.0}, "ground_state": {"method": "r²SCAN", "program": "dft", "energy_above_hull_meV_per_atom": 73, "magnetic_order": "none"}, "notes_on_the_results": {"notes": ["The plasma frequency is 2.54 eV in the ab plane and 3.17 along c, with a root mean square of 2.76. On their own k-mesh, these sums have 0.21 states per eV and atom at the Fermi level.", "The resistivity times λ is 30.0 × 10⁻¹⁶ Ω m² in the ab plane and 24.8 along c, with a harmonic mean of 28.1."]}, "run_times": {"this_property": ["r²SCAN single point with band energies, 3 runs (6 atoms, 800 k-points): from 10 s (bands at 108 k-points) to 15 s (bands at 320 k-points) on 4 vCPUs (AMD EPYC), summing to 37 s.", "BoltzTraP2, band interpolation and Boltzmann transport, 2 runs (6 atoms, 4 bands): 6 s (108 irreducible k-points) and 8 s (264 irreducible k-points) on 4 vCPUs (AMD EPYC).", "Together these used 3.4 vCPU-minutes."]}}